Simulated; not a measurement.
{"formula": "InTaO4", "space_group": "P2/c", "property": "point defect", "of": {"defect": "interstitial Ta"}, "method": {"name": "r²SCAN supercell at one k-point, searched from several starting structures in PBEsol, relaxed in VASP, given its energies by single points in our DFT code, corrected for its size, and set against HSE06's band edges", "program": "VASP 6.6.1 for the supercells' structures, with our DFT code for their energies, our DFT code for the band edges and the permittivity, and pydefect 0.10.1 for the correction", "known_error": "This sort of defect wasn't checked systematically, but donors' levels deeper than 0.1 eV were 0.4 eV from measured ones on average, and anion vacancies' 0.6 eV; formation energies were 0.5 eV off for Schottky and Frenkel pairs, nearly all in halides, and a like calculation of neutral oxygen vacancies was 0.8 eV off. All those tests but the oxygen vacancies' had VASP's energies for the supercells, and not our DFT code's. The cells weren't relaxed again in our DFT code, which would usually change the energies only slightly. A capture's relaxation and emission peak are more sensitive to that."}, "notes": ["Charges from +5 to −1 were calculated, in a supercell of 96 atoms whose images lie 11.3 Å apart. There, at one mean-value k-point, away from Γ, VASP relaxed 15 defect structures with PBEsol, and then, with r²SCAN, the best at each charge that the defect held. A relaxation stops, often at its first step in the second functional, once it is predicted to gain under 4 meV more in the first or 8 meV in the second, and that gain is counted. One that runs out of steps may have up to 50 meV left. The size correction (after Kumagai and Oba) uses a static permittivity of 15 to 21 by axis.", "The remaining notes are on the crystal's structure and ground state.", "In a wide-gap oxide of Ti, V, Nb, Ta, Mo or W, the gap in r²SCAN is typically 0 to 15% below the measured edge of absorption, by our tests."], "caution": "Some of these results are doubtful; see the notes after them.", "values": {"host_band_gap_eV": 5.3, "stable_charges": [5, 3, 2, 1, 0], "further_charges_may_be_stable": true, "transition_levels": [{"charges": "+5/+3", "above_valence_band_eV": 3.15, "below_conduction_band_eV": 2.15}, {"charges": "+3/+2", "above_valence_band_eV": 3.99, "below_conduction_band_eV": 1.31}, {"charges": "+2/+1", "above_valence_band_eV": 4.03, "below_conduction_band_eV": 1.27}, {"charges": "+1/0", "above_valence_band_eV": 4.49, "below_conduction_band_eV": 0.81}], "formation_energy_with_fermi_level_at_valence_band_top_eV": {"+5": -12.27, "+4": -9.06, "+3": -5.97, "+2": -1.99, "+1": 2.04, "0": 6.54, "-1": 11.96}, "formation_energy_with_fermi_level_in_mid_gap_eV": 0.98, "growth_for_these_energies": {"favours_the_defect": "most", "chemical_potentials_from_elements_at_0_K_eV": {"Ta": -2.52}, "in_equilibrium_with": ["elemental In", "solid Ta₂O₅ (structure by analogy)"]}, "opposite_growth": {"chemical_potentials_from_elements_at_0_K_eV": {"Ta": -8.42}, "in_equilibrium_with": ["O₂ gas at 1000 K and 1 bar", "solid In₂O₃ from the Materials Project"], "adds_to_formation_energy_eV": 5.89}, "unpaired_electrons": {"+5": 0, "+3": 0, "+2": 1, "+1": 0, "0": 1}, "capture_of_a_carrier": {"charge_before": 3, "captures": "hole", "zero_phonon_line_eV": 3.09, "relaxation_energy_eV": 1.04, "mean_phonon_energy_meV": 66, "huang_rhys_factor": null, "classical_barrier_to_nonradiative_capture_eV": null, "emission_peak_if_radiative_eV": 2.05, "emission_width_at_300_K_eV": 0.67}}, "structure": {"cell": {"a": 4.842, "b": 5.799, "c": 5.168, "beta": 91.31}, "sites": [["In", "2e", 0, 0.1771, 0.25], ["Ta", "2f", 0.5, 0.6732, 0.25], ["O", "4g", 0.2404, 0.1202, 0.5993], ["O", "4g", 0.2856, 0.397, 0.0633]], "relaxed_in": "r²SCAN", "starting_structure": "a measured one from the Crystallography Open Database"}, "ground_state": {"method": "r²SCAN", "program": "our DFT code", "energy_above_hull_meV_per_atom": 0, "magnetic_order": "none"}, "notes_on_the_results": {"notes": ["Aligned by the mean electrostatic potential, HSE06's valence-band top lies 0.74 eV below r²SCAN's, and its conduction-band bottom 0.31 eV above r²SCAN's, whose gap is 4.25 eV with the supercell's settings. These values leave out spin–orbit coupling, which hardly changes the ground state's gap. Unless it is said below, a deep level stays put while those edges move, so its depth changes by that edge's shift.", "The formation energies and levels are from single points in our DFT code with r²SCAN, at the same k-point, on the structures that VASP relaxed: the perfect cell's and the defect's at charges of +5, +4, +3, +2, +1, 0 and −1. The elements' energies are our DFT code's too, as the chemical potentials are. The structures, the spins, the orbitals that decide which states count and the relaxation that follows a capture are VASP's. So are r²SCAN's own gap and band edges above, and the energy by which the perfect crystal traps a carrier, which therefore compares only roughly with the energies here.", "The level (+5/+3) takes more than one electron at once, but there the charge +4 lies 0.06 eV higher, so near that a negative U isn't shown. No negative state was found to be stable in the gap (though the crossing (0/−1) lies only 0.12 eV inside the conduction band).", "At a charge of +3, it has 6 O at 1.95 to 2.18 Å. At a charge of +2, with one unpaired electron and 73% of the atoms' spin on two Ta, it has 6 O at 2.01 to 2.15 Å. At a charge of +1, it has 6 O at 2.01 to 2.21 Å. At a charge of +5, it has 6 O at 1.91 to 2.04 Å. At a charge of 0, with one unpaired electron and 72% of the atoms' spin on two Ta, it has 6 O at 2.09 to 2.21 Å.", "At a charge of −1 it or the atoms near it can rearrange, but the best such structure that was found misses being stable by 0.12 eV where it comes nearest: it has 7 O at 2.08 to 2.31 Å, and one O atom has moved 0.8 Å towards it.", "From its element at 0 K, whatever else that would form, it costs 2.52 eV less.", "At a charge of +3 the defect can capture a hole from the valence-band top, which frees 3.09 eV. The atoms then move, by 2.7 amu^½ Å in mass-weighted distance, and give 1.04 eV to phonons, so the emission peaks at 2.05 eV. Of that relaxation, 0.34 eV is the correction for the cell's size, mostly for the ions' polarisation beyond it. The motion and its forces are only those within the cell. By the forces that set off that motion, the phonons' mean energy is 66 meV. That makes the band 0.62 eV wide at half its height in the cold, and 0.67 eV at 300 K. The classical barrier to capture and the Huang–Rhys factor are too sensitive to the small forces that were left on the initial structure to be given. Any error in HSE06's gap passes into these energies. This capture is at the level (+4/+3), 3.09 eV above the valence-band top and 2.21 eV below the conduction-band bottom. That isn't among the levels above, since the state at a charge of +4 misses being stable by 0.06 eV where it comes nearest. In that state, with one unpaired electron and 60% of the atoms' spin on one Ta and one In, it has 6 O at 1.94 to 2.11 Å. Stiff modes rule the phonons' mean energy, so a Huang–Rhys factor made from it would be a lower bound. The hole is taken from its band's edge, though by this method it first traps itself in this crystal, by 0.60 eV, which would lower the zero-phonon line by as much. In our tests in GaN, this method's emission peaks were 0.15 to 0.9 eV too low.", "Where Ta has a partly filled d or f shell, its levels are less sure, since r²SCAN misplaces such a shell. At a charge of +5 the correction for the cell's size is 3.3 eV. It takes the charge as a point, and hasn't been tested here at so high a charge, so what rests on that state is less sure than usual.", "O₂ is taken as no richer than at 1000 K and 1 bar, and all else is at 0 K. With the Fermi level less than 2.45 eV above the valence-band top its energy is below zero, so it would form until it had pushed the Fermi level back.", "The size correction reaches 3.3 eV, so the energy at a charge of +5 and +4 is less sure. The charge +2 is stable by only 0.02 eV, which is within this method's error, so it may not be stable at all. Each charge's spin was chosen in PBEsol, at a k-point that splits degenerate levels, so a higher one may be the true one. Only its likeliest places were calculated, so a lower one may have been missed. Only the nearest neighbours are listed, so longer bonds may be left out. In such a compound of Ta, HSE06's gap may be too wide as well as too narrow, and the levels' depths err with it. The edges' error also passes into the formation energies of charged states, and of those with a shallow or localised carrier."]}, "run_times": {"this_property": ["Our DFT code, r²SCAN single point, 9 runs: from 6 s (12 atoms, 72 k-points) to 73 s (97 atoms, 1 k-point, spin-polarised, charged cell) on 4 vCPUs, summing to 6.4 min.", "Our DFT code, HSE06 single point with band energies (12 atoms, 36 k-points, bands at 8 k-points): 49 s on 16 vCPUs (AMD EPYC).", "Our DFT code, r²SCAN single point with band energies (12 atoms, 128 k-points, bands at 4 k-points): 11 s on 4 vCPUs (AMD EPYC).", "Our DFT code, r²SCAN DFPT Γ-point phonons, permittivity and Born charges with their ground state (12 atoms, 72 k-points, further k-points of its own for the field's response): 18 s on 16 vCPUs (AMD EPYC).", "pydefect, finite-size charge corrections, 21 runs: 2 to 3 s each on 4 vCPUs (AMD EPYC), summing to 52 s.", "Its runs, timed or not, include those on the perfect crystal, and any on an element, but not those behind its hull of competing phases."]}}